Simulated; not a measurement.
{"formula": "CdPdF6", "space_group": "R-3", "property": "point defect", "of": {"defect": "Co on Pd's site"}, "method": {"name": "r²SCAN supercell at one k-point, searched from several starting structures in PBEsol, corrected for its size, and set against HSE06's band edges", "program": "VASP 6.6.1, with our DFT code for the band edges and the permittivity, and pydefect 0.10.1 for the correction", "known_error": "Twenty-nine levels of Ti to Cu, nearly all in tetrahedral semiconductors, were 0.2 eV from measured ones on average, but both in gaps of over 3.5 eV were 0.8 too high; formation energies were 0.5 eV off for Schottky and Frenkel pairs, nearly all in halides, and a like calculation of neutral oxygen vacancies was 0.8 eV off."}, "notes": ["Charges from +3 to −3 were calculated, in a supercell of 64 atoms whose images lie 10.2 Å apart. There, at one mean-value k-point, away from Γ, VASP relaxed 34 defect structures with PBEsol, and then, with r²SCAN, the best at each charge that the defect held. A relaxation stops, often at its first step in the second functional, once it is predicted to gain under 4 meV more in the first or 8 meV in the second, and that gain is counted. One that runs out of steps may have up to 50 meV left. The size correction (after Kumagai and Oba) uses a static permittivity of 5.4 to 6.2 by axis.", "Only the nearest neighbours are listed, so longer bonds may be left out.", "The remaining notes are on the crystal's structure and ground state.", "In our tests on compounds of Rh, Ir, Pd, Pt or Au with oxygen or a halogen, the gap in r²SCAN was typically 30 to 50% narrower than HSE06's, which may itself be too wide."], "caution": "Some of these results are doubtful; see the notes after them.", "structure": {"cell": {"a": 5.085, "c": 14.476}, "sites": [["Cd", "3a", 0, 0, 0], ["Pd", "3b", 0, 0, 0.5], ["F", "18f", 0.0217, 0.3673, 0.0892]], "relaxed_in": "r²SCAN", "starting_structure": "a calculated one from the Materials Project"}, "values": {"stable_charges": null, "transition_levels": null, "formation_energy_with_fermi_level_at_valence_band_top_eV": null, "formation_energy_with_fermi_level_in_mid_gap_eV": null}, "ground_state": {"method": "r²SCAN", "program": "our DFT code", "energy_above_hull_meV_per_atom": 0, "magnetic_order": "none"}, "notes_on_the_results": {"notes": ["The band edges are HSE06's, by our DFT code, 4.1 eV apart. Aligned by the mean electrostatic potential, HSE06's valence-band top lies 1.27 eV below r²SCAN's, and its conduction-band bottom 0.51 eV above r²SCAN's, whose gap is 2.31 eV with the supercell's settings. Unless it is said below, a deep level stays put while those edges move, so its depth changes by that edge's shift.", "The defect's levels aren't settled, since at a charge of +3, +1, −1, −2 and −3 a run didn't finish or didn't settle.", "The study goes on without counting those runs of the defect, so none of the numbers below is settled. That leaves no calculated state at a charge of +1, −2 and −3, though one there may be stable. It may lie far lower, so any formation energy below may be far too high, and any charge beyond those that were calculated is a guess. As the Fermi level rises through the gap, the defect's charge goes from 0 to −1. (0/−1) lies 2.69 eV above the valence-band top and 1.39 eV below the conduction-band bottom.", "At a charge of −1, it has 6 F at 1.83 Å, where Pd had 6 F at 1.92 Å. At a charge of 0, with one unpaired electron and 91% of the atoms' spin on one Co, it has 6 F at 1.80 Å, where Pd had 6 F at 1.92 Å.", "Formation energy, not settled: 0.45 eV with the Fermi level in mid-gap (0.45 eV at the valence-band top and −0.95 eV at the conduction-band bottom), under the conditions of growth that favour the defect most, with chemical potentials, counted from the elements at 0 K, of −5.33 eV for Co and −3.09 eV for Pd, in equilibrium with F₂ gas at 1000 K and 1 bar, solid CdF₂ from the Materials Project and solid CoF₃. Where the energy is below zero, the defect would form until it had moved the Fermi level.", "At a charge of −1 the defect can capture a hole from the valence-band top, which frees 2.69 eV. Its luminescence isn't settled, since its levels aren't, so these numbers are only for information. The atoms then move, by 3.6 amu^½ Å in mass-weighted distance, and give 0.62 eV to phonons, so the emission peaks at 2.07 eV. Of that relaxation, 0.30 eV is the correction for the cell's size, mostly for the ions' polarisation beyond it. The motion and its forces are only those within the cell. By the forces that set off that motion, the phonons' mean energy is 55 meV, and so the Huang–Rhys factor is 11. That makes the band 0.44 eV wide at half its height in the cold, and 0.49 eV at 300 K. The two states' parabolas cross 1.7 eV up, which is the classical barrier to capture without light. Any error in HSE06's gap passes into these energies.", "At a charge of +3, +1, −1, −2 and −3 at least one starting structure didn't settle, or rearranged the whole cell, and is left out. Where Co has a partly filled d or f shell, its levels are less sure, since r²SCAN misplaces such a shell."]}, "run_times": {"this_property": ["Our DFT code, r²SCAN single point (8 atoms, 98 k-points): 5 s on 4 vCPUs (Intel Xeon).", "Our DFT code, HSE06 single point with band energies (8 atoms, 98 k-points, bands at 1 k-point): 40 s on 16 vCPUs (Intel Xeon).", "Our DFT code, r²SCAN single point with band energies (8 atoms, 196 k-points, bands at 4 k-points): 10 s on 4 vCPUs (Intel Xeon).", "Our DFT code, r²SCAN DFPT Γ-point phonons, permittivity and Born charges with their ground state (8 atoms, 162 k-points, further k-points of its own for the field's response): 20 s on 16 vCPUs (Intel Xeon).", "pydefect, finite-size charge corrections, 29 runs: 1 to 4 s each on 4 vCPUs, summing to 70 s.", "Its runs, timed or not, include those on the perfect crystal, and any on an element, but not those behind its hull of competing phases."]}}